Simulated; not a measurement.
{"formula": "Ba2CaTeO6", "space_group": "Fm-3m", "property": "point defect", "of": {"defect": "Ba on Ca's site"}, "method": {"name": "r²SCAN supercell at one k-point, searched from several starting structures in PBEsol, relaxed in VASP, given its energies by single points in our DFT code, corrected for its size, and set against HSE06's band edges", "program": "VASP 6.6.1 for the supercells' structures, with our DFT code for their energies, our DFT code for the band edges and the permittivity, and pydefect 0.10.1 for the correction", "known_error": "This sort of defect wasn't checked systematically, but donors' levels deeper than 0.1 eV were 0.4 eV from measured ones on average, and anion vacancies' 0.6 eV, and localised holes were up to 0.8 eV too deep; formation energies were 0.5 eV off for Schottky and Frenkel pairs, nearly all in halides, and a like calculation of neutral oxygen vacancies was 0.8 eV off. All those tests but the oxygen vacancies' had VASP's energies for the supercells, and not our DFT code's. The cells weren't relaxed again in our DFT code, which would usually change the energies only slightly. A capture's relaxation and emission peak are more sensitive to that."}, "notes": ["O₂ is taken as no richer than at 1000 K and 1 bar, and all else is at 0 K.", "An electron that might trap itself beside it wasn't sought. This Ba has its usual valence at a charge of 0, so at −2 the last electrons may be trapped on the host's atoms beside it. Only the nearest neighbours are listed, so longer bonds may be left out. HSE06 often makes so wide a gap too narrow, by a few tenths of an eV or, in the widest, by over 2 eV, so levels may lie further from one edge or both than is given, and one just inside the true gap may be missed. The edges' error also passes into the formation energies of charged states, and of those with a shallow or localised carrier.", "The remaining notes are on the crystal's structure and ground state.", "The gap in r²SCAN is typically 20 to 30% too narrow, by our tests."], "caution": "Some of these results are doubtful; see the notes after them.", "values": {"host_band_gap_eV": 5.22, "stable_charges": [1, 0], "further_charges_may_be_stable": true, "transition_levels": [{"charges": "+1/0", "above_valence_band_eV": 0.7, "below_conduction_band_eV": 4.52, "kind": "hole localised at the defect"}], "formation_energy_with_fermi_level_at_valence_band_top_eV": {"+2": null, "+1": 0.5, "0": 1.2}, "formation_energy_with_fermi_level_in_mid_gap_eV": 1.2, "growth_for_these_energies": {"favours_the_defect": "most", "chemical_potentials_from_elements_at_0_K_eV": {"Ba": -4.42, "Ca": -5.75}, "in_equilibrium_with": ["solid Ba₃TeO₆ (structure by analogy)"]}, "opposite_growth": {"chemical_potentials_from_elements_at_0_K_eV": {"Ba": -4.22, "Ca": -4.16}, "in_equilibrium_with": ["solid Ca₃TeO₆ from the Materials Project"], "adds_to_formation_energy_eV": 1.39}, "unpaired_electrons": {"+1": 1, "0": 0}, "capture_of_a_carrier": {"charge_before": 1, "captures": "electron", "zero_phonon_line_eV": 4.52, "relaxation_energy_eV": 1.52, "mean_phonon_energy_meV": 55, "huang_rhys_factor": 27.8, "classical_barrier_to_nonradiative_capture_eV": 1.48, "emission_peak_if_radiative_eV": 3.0, "emission_width_at_300_K_eV": 0.77}}, "structure": {"cell": {"a": 8.409}, "sites": [["Ba", "8c", 0.25, 0.25, 0.25], ["Ca", "4a", 0, 0, 0], ["Te", "4b", 0.5, 0.5, 0.5], ["O", "24e", 0.2705, 0, 0]], "relaxed_in": "r²SCAN", "starting_structure": "a calculated one from the Materials Project"}, "ground_state": {"method": "r²SCAN", "program": "our DFT code", "energy_above_hull_meV_per_atom": 0, "magnetic_order": "none"}, "notes_on_the_results": {"notes": ["Charges from +2 to −2 were calculated, in a supercell of 60 atoms whose images lie 10.3 Å apart. There, at one mean-value k-point, away from Γ, VASP relaxed 17 defect structures with PBEsol, and then, with r²SCAN, the best at each charge that the defect held. A relaxation stops, often at its first step in the second functional, once it is predicted to gain under 4 meV more in the first or 8 meV in the second, and that gain is counted. One that runs out of steps may have up to 50 meV left. The size correction (after Kumagai and Oba) uses a static permittivity of 17.1.", "Aligned by the mean electrostatic potential, HSE06's valence-band top lies 0.81 eV below r²SCAN's, and its conduction-band bottom 0.29 eV above r²SCAN's, whose gap is 4.13 eV with the supercell's settings. These values leave out spin–orbit coupling, which hardly changes the ground state's gap. Unless it is said below, a deep level stays put while those edges move, so its depth changes by that edge's shift.", "The formation energies and levels are from single points in our DFT code with r²SCAN, at the same k-point, on the structures that VASP relaxed: the perfect cell's and the defect's at charges of +2, 0, −1 and −2, and also as the trapped hole distorts it. The elements' energies are our DFT code's too, as the chemical potentials are. The structures, the spins, the orbitals that decide which states count and the relaxation that follows a capture are VASP's. So are r²SCAN's own gap and band edges above, and the energy by which the perfect crystal traps a carrier, which therefore compares only roughly with the energies here.", "At the level (+1/0) the hole is localised on a pair of O that were 2.68 Å apart. Its energy is taken from the orbital that it empties, in the distorted cell with that orbital filled, since r²SCAN would spread it out, and moves with the valence-band top from r²SCAN to HSE06.", "At a charge of 0, it has 6 O at 2.42 Å, where Ca had 6 O at 2.27 Å. At a charge of −2, it has 6 O at 2.39 to 2.46 Å, where Ca had 6 O at 2.27 Å. At a charge of +1 the defect has the localised hole. It is shared by two O, which close from 2.68 to 2.26 Å and hold 50% and 38% of its orbital.", "At a charge of +2 it or the atoms near it can rearrange, but the best such structure that was found didn't come out stable: it has 6 O at 2.42 to 2.67 Å, where Ca had 6 O at 2.27 Å, and lies 0.5 Å off the site, and one O atom has moved 1.3 Å off its site, and two O have formed a bond of 1.53 Å.", "At a charge of +1 the defect can capture an electron from the conduction-band bottom, which frees 4.52 eV. The atoms then move, and give 1.52 eV to phonons, so the emission peaks at 3.00 eV. Of that relaxation, 0.43 eV is the correction for the cell's size, mostly for the ions' polarisation beyond it. The motion and its forces are only those within the cell. By the forces that set off that motion, the phonons' mean energy is 55 meV, and so the Huang–Rhys factor is 28. That makes the band 0.68 eV wide at half its height in the cold, and 0.77 eV at 300 K. The two states' parabolas cross 1.5 eV up, which is the classical barrier to capture without light. Any error in HSE06's gap passes into these energies. Stiff modes rule the phonons' mean energy, so the Huang–Rhys factor is a lower bound. The electron is taken from its band's edge, though by this method it first traps itself in this crystal, by 0.78 eV, which would lower the zero-phonon line by as much. In our tests in GaN, this method's emission peaks were 0.15 to 0.9 eV too low.", "Where this defect's charge is +2, −1 or −2, an atom has left its site, or a carrier lies some way off, so the defect has no clear centre. The size correction's point charge is then put at whichever of several places, among the defect's parts, makes the correction largest. One point charge describes so extended a defect only roughly, so those energies and their levels are less sure.", "At a charge of −2, but for the move of the conduction-band bottom to HSE06's, electrons are bound hardly more deeply than in the perfect crystal, if at all, and may lie on the host. So that charge isn't counted. By this method a hole also traps itself in the perfect crystal, by 0.47 eV, so no more than the rest of its depth binds it to the defect. Whether a charge more negative than 0 is stable isn't known, since that turns on an energy that this method can't give.", "These numbers aren't settled, and are only for information. With the Fermi level at the valence-band top, the formation energy came out at 6.33 eV at a charge of −1 and 10.93 eV at −2. Counted from the valence-band top, the runs put the level (0/−2) at 4.87 eV.", "Any figure here that rests on the energy at a charge of −2 may be only rough. The size correction takes the defect for one point charge, which fits at least one of its states there poorly.", "At one or more charges, the potentials at the distant atoms, on which the correction for the supercell's size is aligned, disagree among themselves. So that correction is unusually uncertain there, and the values that it's likeliest to spoil aren't given."]}, "run_times": {"this_property": ["Our DFT code, HSE06 single point with band energies (10 atoms, 4×4×4 k-mesh, bands at 1 k-point): 30 s on 16 vCPUs (AMD EPYC).", "Our DFT code, r²SCAN single point with band energies, 2 runs (10 atoms, 5×5×5 k-mesh): 4 s (bands at 4 k-points) and 11 s (bands at 16 k-points) on 4 vCPUs.", "Our DFT code, r²SCAN DFPT Γ-point phonons, permittivity and Born charges with their ground state (10 atoms, 4×4×4 k-mesh, further k-points of its own for the field's response): 63 s on 4 vCPUs (Intel Xeon Platinum 8488C).", "pydefect, finite-size charge corrections, 20 runs: 2 to 3 s each on 4 vCPUs, summing to 41 s.", "Our DFT code, r²SCAN single point, 6 runs (60 atoms, 1 k-point): from 23 s to 62 s (spin-polarised, charged cell) on 4 vCPUs (Intel Xeon), summing to 3.3 min.", "Its runs, timed or not, include those on the perfect crystal, and any on an element, but not those behind its hull of competing phases."]}}